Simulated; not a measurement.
{"formula": "Mn2As2O7", "space_group": "C2/m", "property": "band gap and magnetic moments under pressure", "method": {"name": "r²SCAN+U (U = 1.7 eV on Mn), from cells of slightly less and more volume with the shape and atoms relaxed, at 0 K", "program": "dft", "known_error": "In our tests of r²SCAN on nine mostly stiff crystals without moments, the gap's dE/d ln V was on average 1.0 eV from the measured one and its dE/dP 7 meV per GPa, though a soft crystal's error per GPa can be many times that, and those tests say nothing of a magnet's slopes."}, "notes": ["The remaining notes are on the crystal's structure and ground state.", "In our tests on oxides of divalent Mn or Ni, the gap in r²SCAN with a U was mostly too narrow, by up to 1.8 eV.", "r²SCAN+U can choose the wrong magnetic order, or give one to a crystal that really has none."], "caution": "Some of these results are doubtful; see the notes after them.", "values": {"gap_slope_with_pressure_meV_per_GPa": -6.7, "gap_slope_with_log_volume_eV": 0.73, "least_direct_gap_slope_with_log_volume_eV": 0.73, "log_moment_slope_with_log_volume": 0.08, "hydrostatic_bulk_modulus_GPa": 109}, "structure": {"cell": {"a": 6.78, "b": 8.774, "c": 4.822, "beta": 102.72}, "sites": [["Mn", "4g", 0, 0.3069, 0], ["As", "4i", 0.2308, 0, 0.4055], ["O", "2c", 0, 0, 0.5], ["O", "4i", 0.3949, 0, 0.7213], ["O", "8j", 0.2346, 0.1592, 0.2149]], "relaxed_in": "r²SCAN+U (U = 1.7 eV on Mn)", "starting_structure": "a measured one from the Crystallography Open Database"}, "ground_state": {"method": "r²SCAN+U", "program": "dft", "energy_above_hull_meV_per_atom": 0, "band_gap_eV": 2.41, "magnetic_order": "antiferromagnetic"}, "notes_on_the_results": {"notes": ["With 2% less and more volume (steps of 0.02 in ln V), and the shape and atoms relaxed, in the same magnetic order, the pressure changes by +2.27 and −2.10 GPa, which is a bulk modulus of 109 GPa. Each 1% of volume changes a by 0.33%, b by 0.46% and c by 0.28%, and the angles too.", "The r²SCAN+U gap changes by −13 meV when squeezed and by +16 meV when stretched, so dE/d ln V is 0.73 eV and dE/dP is −6.7 meV per GPa.", "The gap stays direct, so the least direct gap has nearly the same slope.", "The integral of the spin density's size, which is 0.89 μB per atom, changes by −0.15% when squeezed and by +0.15% when stretched, so d ln m/d ln V is 0.08.", "A slope of under 1 eV in the volume is within the method's error, so even its sign is unsure.", "The remaining notes are on the crystal's structure and ground state.", "In rougher runs, whose k-points may differ, another magnetic order has nearly the lowest one's energy, and a gap in r²SCAN+U that is about 0.3 eV narrower."]}, "run_times": {"this_property": ["r²SCAN+U relaxation in a fixed cell, 9 runs (22 atoms, 147 k-points, spin-polarised): from 27 s (2 steps) to 61 s (4 steps) on 16 vCPUs (AMD EPYC), summing to 6.8 min.", "r²SCAN+U single point with band energies, 3 runs (22 atoms, 147 k-points, bands at 53 k-points, spin-polarised): 19 to 23 s each on 16 vCPUs (AMD EPYC), summing to 63 s.", "Together these used 2.1 vCPU-hours."]}}